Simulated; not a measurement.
{"formula": "C16H9MnO6", "space_group": "P-1", "property": "Bader charges", "method": {"name": "r²SCAN+rVV10, with Bader's analysis of the density", "program": "our DFT code", "known_error": "In our tests on over 100 crystals, our DFT code's and VASP's mean charges of an element differed by 0.01 e in the median, and by about 0.3 e at most, in perchlorates, where our DFT code's match a calculation with all the electrons."}, "notes": ["Sites are numbered by element in the order of the structure's list, and are given only where an element's atoms differ by 0.05 e or more.", "A Bader charge is not an oxidation state: in a salt it's usually smaller, and in an alloy it also counts how the atoms share the space.", "Our own script averages the atoms' charges, and gives any maximum of the density on a bond between two like atoms of a non-metal or metalloid to those atoms.", "The remaining notes are on the crystal's structure and ground state.", "In a crystal of molecules, the gap in r²SCAN+rVV10 was typically 35 to 45% narrower than by G₀W₀ in our tests."], "structure": {"cell": {"a": 6.282, "b": 6.741, "c": 17.87, "alpha": 88.43, "beta": 97.85, "gamma": 115.27}, "sites": [["Mn", "2i", 0.03, 0.3174, 0.1393], ["H", "2i", 0.0054, 0.8261, 0.3318], ["H", "2i", 0.0976, 0.3956, 0.4877], ["H", "2i", 0.1706, 0.1584, 0.8554], ["H", "2i", 0.1993, 0.1387, 0.5783], ["H", "2i", 0.326, 0.9427, 0.7682], ["H", "2i", 0.3039, 0.0639, 0.1546], ["H", "2i", 0.3201, 0.1638, 0.3995], ["H", "2i", 0.4455, 0.4128, 0.2467], ["H", "2i", 0.4905, 0.5253, 0.3581], ["C", "2i", 0.0218, 0.4587, 0.3008], ["C", "2i", 0.02, 0.251, 0.0432], ["C", "2i", 0.0619, 1.0116, 0.8211], ["C", "2i", 0.0561, 0.292, 0.2586], ["C", "2i", 0.1442, 0.8987, 0.7759], ["C", "2i", 0.1809, 0.8369, 0.3514], ["C", "2i", 0.1904, 0.1069, 0.1843], ["C", "2i", 0.2133, 0.6129, 0.8826], ["C", "2i", 0.2267, 0.6558, 0.3381], ["C", "2i", 0.233, 0.7596, 0.5499], ["C", "2i", 0.2448, 0.5874, 0.1279], ["C", "2i", 0.2639, 0.2927, 0.2329], ["C", "2i", 0.3558, 0.0247, 0.3883], ["C", "2i", 0.3719, 0.1452, 0.5997], ["C", "2i", 0.4181, 0.9645, 0.588], ["C", "2i", 0.4515, 0.6653, 0.3637], ["O", "2i", 0.017, 0.7489, 0.5396], ["O", "2i", 0.0171, 0.2135, 0.9805], ["O", "2i", 0.1816, 0.5643, 0.6959], ["O", "2i", 0.2817, 0.6121, 0.53], ["O", "2i", 0.3718, 0.568, 0.8952], ["O", "2i", 0.3905, 0.7616, 0.122]], "relaxed_in": "r²SCAN+rVV10", "starting_structure": "a measured one from the Crystallography Open Database"}, "values": {"mean_charges_e": {"Mn": 1.04, "H": 0.17, "C": 0.29, "O": -1.22}, "charges_of_unlike_sites_e": {"H1": 0.09, "H2": 0.66, "H3": 0.13, "H4": 0.09, "H5": 0.12, "H6": 0.12, "H7": 0.09, "H8": 0.14, "H9": 0.09, "C1": 1.02, "C2": 0.95, "C3": -0.13, "C4": -0.16, "C5": -0.13, "C6": -0.02, "C7": -0.13, "C8": 0.94, "C9": -0.04, "C10": 1.66, "C11": 0.95, "C12": -0.14, "C13": -0.02, "C14": -0.01, "C15": -0.01, "C16": -0.02, "O1": -1.24, "O2": -1.21, "O3": -1.19, "O4": -1.24, "O5": -1.21, "O6": -1.21}, "mean_basin_volumes_Å3": {"Mn": 9.0, "H": 5.4, "C": 10.0, "O": 18.0}}, "ground_state": {"method": "r²SCAN+rVV10", "program": "our DFT code", "energy_above_hull_meV_per_atom": 278, "magnetic_order": "none"}, "notes_on_the_results": {"notes": ["The basins leave out 4% of the cell, where the density is under 0.001 electrons per bohr³.", "The remaining notes are on the crystal's structure and ground state.", "Its volume ends 8% smaller than in the measured structure from which it began. The calculation leaves out thermal and zero-point expansion."]}, "run_times": {"this_property": ["Our DFT code, r²SCAN+rVV10 single point with Bader charges (64 atoms, 60 k-points): 75 s on 16 vCPUs (Intel Xeon)."]}}